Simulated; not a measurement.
{"formula": "CuIn2Se3I", "space_group": "Cm", "property": "Bader charges", "method": {"name": "r²SCAN+rVV10, with Bader's analysis of the density", "program": "our DFT code", "known_error": "In our tests on over 100 crystals, our DFT code's and VASP's mean charges of an element differed by 0.01 e in the median, and by about 0.3 e at most, in perchlorates, where our DFT code's match a calculation with all the electrons."}, "notes": ["A Bader charge is not an oxidation state: in a salt it's usually smaller, and in an alloy it also counts how the atoms share the space.", "Our own script averages the atoms' charges, and gives any maximum of the density on a bond between two like atoms of a non-metal or metalloid to those atoms.", "The values leave out spin–orbit coupling.", "The remaining notes are on the crystal's structure and ground state.", "r²SCAN binds monovalent Cu in halides too weakly against divalent Cu and the metal, by 0.3 to 0.5 eV for each Cu atom in our tests against measurement. So it makes the real CuCl, CuBr and CuI unstable, and halides with less Cu too stable.", "r²SCAN+rVV10 puts Cu's and Ag's filled d levels too high, so such a compound's gap is typically 0.6 to 1.1 eV too narrow, and can close."], "values": {"mean_charges_e": {"Cu": 0.41, "In": 1.11, "Se": -0.74, "I": -0.39}, "mean_basin_volumes_Å3": {"Cu": 15.9, "In": 21.2, "Se": 32.4, "I": 42.5}}, "structure": {"cell": {"a": 13.75, "b": 4.105, "c": 7.126, "beta": 99.92}, "sites": [["Cu", "2a", 0, 0, 0], ["In", "2a", 0.2667, 0, 0.7351], ["In", "2a", 0.5094, 0, 0.4873], ["Se", "2a", 0.4571, 0, 0.8264], ["Se", "2a", 0.7045, 0, 0.5188], ["Se", "2a", 0.9369, 0, 0.291], ["I", "2a", 0.1954, 0, 0.0704]], "relaxed_in": "r²SCAN+rVV10", "starting_structure": "a calculated one from the Materials Project"}, "ground_state": {"method": "r²SCAN+rVV10", "program": "our DFT code", "energy_above_hull_meV_per_atom": 20, "magnetic_order": "none"}, "run_times": {"this_property": ["Our DFT code, r²SCAN+rVV10 single point with Bader charges (7 atoms, 192 k-points): 63 s on 4 vCPUs (Intel Xeon)."]}}